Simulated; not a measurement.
{"formula": "Ce3AlVS7", "space_group": "P6_3", "property": "a calculation that gave no result", "of": {"calculation": "harmonic phonons", "settings": {"functional": "r2SCAN", "listed": true}}, "method": {"name": "harmonic phonons, for the crystal as relaxed in r²SCAN", "program": "dft"}, "notes": ["The remaining notes are on the crystal's structure and ground state.", "r²SCAN leaves the 4f electron of trivalent Ce at the Fermi level, which can make an insulator a metal. A partly filled 4f shell has several states in r²SCAN, and a calculation can end in one that is up to 0.1 eV per atom above the lowest.", "r²SCAN can choose the wrong magnetic order, or give one to a crystal that really has none."], "caution": "The crystal's structure or ground state is in some doubt; see the notes after the results.", "structure": {"cell": {"a": 10.044, "c": 6.147}, "sites": [["Ce", "6c", 0.1476, 0.3757, 0], ["Al", "2b", "1/3", "2/3", 0.4222], ["V", "2a", 0, 0, 0.3179], ["S", "2b", "1/3", "2/3", 0.7843], ["S", "6c", 0.0928, 0.2293, 0.5703], ["S", "6c", 0.0981, 0.5768, 0.2774]], "relaxed_in": "r²SCAN", "starting_structure": "a calculated one from the Materials Project"}, "ground_state": {"method": "r²SCAN", "program": "dft", "energy_above_hull_meV_per_atom": 0, "magnetic_order": "antiferromagnetic", "kind_of_order_is_decided_in_this_method": false}, "notes_on_the_results": {"notes": ["It was stopped before it finished.", "The remaining notes are on the crystal's structure and ground state.", "The magnetic order is undecided, since the lowest states are too close to rank with confidence.", "Beside the open 4f shell of trivalent Ce, the gap in r²SCAN usually opens at the 4f levels, and one of this size was typically a third of HSE06's in our tests."]}, "run_times": {"this_calculation": ["r²SCAN single point (24 atoms, 128 k-points, spin-polarised): 18 min on 16 vCPUs (AMD EPYC).", "r²SCAN single point (24 atoms, 128 k-points, spin-polarised): 36 min on 32 vCPUs (AMD EPYC).", "r²SCAN single point, with its SCF unconverged, 139 runs (spin-polarised): from 14 min (24 atoms, 128 k-points) to 2.4 h (48 atoms, 64 k-points) on 16 vCPUs, summing to 159 h.", "PBEsol+U single point (24 atoms, 24 k-points, spin-polarised): 12 min on 4 vCPUs (AMD EPYC).", "PBEsol+U search for the lowest filling of the orbitals (24 atoms, 9 k-points, spin-polarised, light settings): 2.5 min on 4 vCPUs (AMD EPYC).", "Together these used 2565 vCPU-hours."]}}